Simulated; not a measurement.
{"property": "capture of carriers at a defect's level", "host": "monoclinic HfO₂", "formula": "HfO2", "space_group": "P2_1/c", "defect": "Ta on a site of Hf", "symbol": "Ta_Hf", "level": "(+1/0)", "series": ["Capture at the levels of Ta_Hf in monoclinic HfO₂", "Capture at the (+1/0) level of Ta_Hf in monoclinic HfO₂, alone and with a neighbouring defect", "Capture at the (+1/0) level of defects on a site of Hf in monoclinic HfO₂", "Capture at the (+1/0) level of Ta on a cation's site, in several hosts"], "method": "Every value is calculated by DFT, and not measured, in our plane-wave PAW DFT code. Each is under its method's name: the screened hybrid HSE06; DD-r²SCAN, which is r²SCAN with a share of 1/ε∞ = 0.22 of unscreened exact exchange; the middle-range hybrid HISS; or plain r²SCAN, whose gap is too narrow. The cell has 144 sites, on r²SCAN's lattice, with one mean-value k-point and smooth cutoffs centred on 510 eV (HSE06 and HISS) and 540 eV (DD-r²SCAN and r²SCAN). Each charge's start came from a search of many sites, shapes and spins in r²SCAN and HSE06, on an earlier build. HSE06 relaxed those starts. To find two states that a downhill path joins, one charge's structure is then given the other charge and relaxed. Each method relaxed both states at those spins, and followed each along the line through the minima, with closed shells kept unpolarised. Lower electronic states were searched for at both minima's structures, and not at the other points. The points take a looser SCF tolerance than the default, which moved a test's energy by under 0.2 meV. Where the carrier leaves its orbital on the defect, the difference of the two curves is extended as a straight line. Levels have Kumagai and Oba's correction (Phys. Rev. B 89, 195205), and count from that method's own band edges. The ions beyond the cell are added, as a second vibration that a point charge displaces, to the relaxation energies, Huang–Rhys factors, light, barriers and cross-sections. Cross-sections follow Alkauskas, Yan and Van de Walle (Phys. Rev. B 90, 075202), on each method's anharmonic curves. All take HSE06's electron–phonon coupling with the bands within 26 meV of the edge, uncorrected for the cell's charge, and a point charge's Sommerfeld factor at HSE06's harmonic mean mass. That analysis is by our own code. There is no spin–orbit coupling, dispersion term, vibrational entropy or narrowing of the gap by vibrations.", "lab_check": {"result": "This kind missed most of the marks that were set before it was compared with measurements. Only its levels passed. The figures are HSE06's, mostly for Si, Ge and GaN, and no gate oxide or silicon nitride was checked.", "levels": "Passed in HSE06 and DD-r²SCAN, and missed in the other two. 55 of 57 were found, and missed by 0.13 eV on average (10% of the gap), and by up to 0.67. DD-r²SCAN's missed by 0.13, HISS's by 0.18 and r²SCAN's by 0.28. Differences within a host missed by 0.14 eV, which is 90% of their mean size, though those over 0.2 eV had the right sign in 93% of pairs. The only three in oxides (Ga₂O₃ and ZnO) were all about 0.4 eV too shallow (34 to 71% of their depth). HSE06's gaps of GaN and AlN are 8% too narrow, and the other hybrids' 5 to 16% too wide. Oxides' gaps may be further off.", "relaxation_energies": "Missed. 20 were too large by 0.17 eV on average (53% of the measured mean), as an offset and not a factor, and the other hybrids' were larger still. In GaN about 0.07 eV of that comes from how the measured ones are defined. Changes within a host were good to 28%, and those over 0.1 eV had the right sign in 96% of pairs. Ten phonon energies were 37% too low, largely as they leave out the ions beyond the cell.", "light": "Missed. All 16 energies were too low, by 0.45 eV on average (17%; DD-r²SCAN's missed by 12% and HISS's by 11%) and by up to 1.3 in ZnO, though changes over 0.2 eV within a host all had the right sign. Ten widths in GaN were within 11% on average, but their order was unreliable.", "cross_sections": "Missed badly. 30 of 44 got a value. The 16 that release under three times their relaxation energy were off by a median factor of 10, and by up to 10⁵. The other 14 were off by a median factor of about 6,000, and by up to 10¹⁰ or more, nearly all too low, as were all 7 at attractive centres.", "barriers": "Missed. The cross-sections' own had a value for only 11, which missed by 0.02 eV on average, or as much as their size. Of the 16 classical barriers on the curves, 8 were under 0.1 eV, and the rest were 0.12 to 2.3 eV. So a high barrier or a small cross-section here doesn't show that the real capture is slow."}, "known_error": "A random sample, of 69 levels of 25 defects, was repeated in HSE06 in a cell about twice as large, at one k-point. In gaps over 2 eV the levels moved by 0.3% of the gap on average, the relaxation energies by 1.5% of their mean and the barriers by 5% of theirs. In narrower gaps those were 1.3%, 7% and 27%, the last mostly in a few cases. Cross-sections typically moved under twofold, but at worst by over 10⁵ (in Ge). By the later, fuller set of those repeats, about one in nine distances between the minima, and one in seven Huang–Rhys factors, moved by 10% or more. Searching 26 crossings in all coordinates changed their barriers by about 20% of their mean, and lowered 5 by over 0.1 eV. In a small cell, VASP's HSE06 repeated 172 sums of the two relaxation energies to 0.3% of their mean in the wider gaps, and to 0.5% in the narrower. In one more it ended in another electronic state, and was 55% higher. A barrier that rests on an extended curve is rough. Searching 61 defects again, with three times the random moves, found a lower state at 7 of their 183 stable charges (4%).", "definitions": "Q is the mass-weighted distance along the straight line from the higher charge's minimum (x = 0) to the lower's (x = 1). A charge's relaxation energy is its energy at the other's structure above its own minimum. Its phonon energy is from the cell's curvature along Q about that minimum, and its Huang–Rhys factor counts the phonons in its relaxation. A barrier on the curves is the least classical energy at which the two states meet, with the carrier at its band's edge. Tunnelling or a crossing off the line can make a real activation energy far lower, and a repulsive centre's field adds to it. Marcus's is (released − λ)²/4λ, for the mean relaxation energy λ, where the two are within twofold. A capture is inverted if it releases more than the final charge's relaxation energy. Light's energies are vertical ones, between the level and that band's edge. They're given where they lie in the gap and both charges keep the carrier on the defect, and don't show that it glows. A width is at half height, for a Gaussian. It takes one vibration along the line for all those in the cell, and so is narrower than they would give wherever soft and stiff ones both take part. A cross-section is for direct capture by many phonons alone, into one final structure, and is the coefficient over √(3kT/m), with the density-of-states mass. It leaves out capture through excited or hydrogen-like states, other vibrations, Auger capture and light, so a real one can be far larger. The carrier is taken to be in its band, though many oxides trap holes by themselves. A host's atom between the sites, with an empty site beside it, has sometimes just swung aside by about 1 Å, with its bonds whole. A small v is a vacancy.", "notes_with_values_in_HSE06_unless_they_name_another_method": ["In this host HSE06 traps a hole with no defect, about 0.11 eV from its band's edge. So a defect binds one only by as much as its level is deeper than that."], "band_gap_eV": {"HSE06": 5.72, "DD-r²SCAN": 6.58, "HISS": 6.58, "r²SCAN": 4.59}, "level_above_valence_band_eV": {"HSE06": 4.58, "DD-r²SCAN": 4.96, "HISS": 5.07, "r²SCAN": 3.86}, "distance_between_the_minima_u½Å": {"HSE06": 1.39, "DD-r²SCAN": 1.39, "HISS": 1.34, "r²SCAN": 1.39}, "longest_move_of_an_atom_Å": {"HSE06": 0.1, "DD-r²SCAN": 0.1, "HISS": 0.1, "r²SCAN": 0.1}, "part_of_each_relaxation_energy_from_ions_beyond_the_cell_eV": 0.28, "states": [{"charge": 1, "net_spin_μB": 0, "structure_in_HSE06": "One Ta lies on a 7-fold site of Hf, with 7 O at 1.94 to 2.20 Å.", "relaxation_energy_eV": {"HSE06": 0.89, "DD-r²SCAN": 0.94, "HISS": 0.97, "r²SCAN": 0.8}, "phonon_energy_meV": {"HSE06": 52, "DD-r²SCAN": 54, "HISS": 58, "r²SCAN": 48}, "Huang_Rhys_factor": {"HSE06": 15.0, "DD-r²SCAN": 15.0, "HISS": 15.0, "r²SCAN": 14.0}}, {"charge": 0, "net_spin_μB": 1, "structure_in_HSE06": "One Ta lies on a 7-fold site of Hf, with 7 O at 2.01 to 2.22 Å.", "relaxation_is_a_rough_one_from_an_extended_curve_in": "r²SCAN", "relaxation_energy_eV": {"HSE06": 0.85, "DD-r²SCAN": 0.91, "HISS": 0.96, "r²SCAN": 0.72}, "phonon_energy_meV": {"HSE06": 50, "DD-r²SCAN": 52, "HISS": 56, "r²SCAN": 45}, "Huang_Rhys_factor": {"HSE06": 15.0, "DD-r²SCAN": 15.0, "HISS": 16.0, "r²SCAN": 13.0}}], "electron_capture": {"reaction": "Ta_Hf(+1) + e⁻ → Ta_Hf(0)", "centre": "attractive", "energy_released_eV": {"HSE06": 1.14, "DD-r²SCAN": 1.62, "HISS": 1.51, "r²SCAN": 0.73}, "barrier_rests_on_an_extended_curve_in": "HSE06 and r²SCAN", "barrier_on_the_curves_eV": {"HSE06": 0.03, "HISS": 0.09, "r²SCAN": 0.0}, "Marcus's_barrier_eV": {"HSE06": 0.02, "DD-r²SCAN": 0.13, "HISS": 0.08, "r²SCAN": 0.0}, "emitted_light_eV": {"HSE06": 0.3, "DD-r²SCAN": 0.71, "HISS": 0.55}, "its_width_at_0_K_eV": {"DD-r²SCAN": 0.55}, "absorbed_light_that_frees_the_carrier_eV": {"HSE06": 2.03, "DD-r²SCAN": 2.55, "HISS": 2.48, "r²SCAN": 1.53}, "doubts_on_the_cross_section": "A value over 2.7e-14 cm² passes what s-wave scattering allows at 300 K, so it only shows that the capture is very fast.", "direct_multiphonon_cross_section_at_300_K_cm²": {"HSE06": 1.3e-13, "DD-r²SCAN": 1e-14, "HISS": 3.7e-14, "r²SCAN": 2.5e-13}, "its_range_among_the_hybrids_in_decades": 1.1, "in_HSE06": {"coupling_eV_per_u½Å": 0.063, "coupling_taken_at": "Ta_Hf(0)", "Sommerfeld_factor_at_300_K": 10.0, "coefficient_at_300_K_cm³_per_s": 1.2e-06, "cross_section_cm²": {"150 K": 2.4e-13, "450 K": 9.4e-14}, "its_activation_energy_near_300_K_eV": -0.02}}, "hole_capture": {"reaction": "Ta_Hf(0) + h⁺ → Ta_Hf(+1)", "centre": "neutral", "energy_released_eV": {"HSE06": 4.58, "DD-r²SCAN": 4.96, "HISS": 5.07, "r²SCAN": 3.86}, "barrier_on_the_curves_eV": {"HSE06": "over 2.5", "DD-r²SCAN": "over 2.5", "HISS": "over 2.5", "r²SCAN": "over 2.5"}, "Marcus's_barrier_eV": {"HSE06": "over 2.5", "DD-r²SCAN": "over 2.5", "HISS": "over 2.5", "r²SCAN": "over 2.5"}, "emitted_light_eV": {"HSE06": 3.69, "DD-r²SCAN": 4.03, "HISS": 4.1, "r²SCAN": 3.06}, "its_width_at_0_K_eV": {"HSE06": 0.55, "DD-r²SCAN": 0.57, "HISS": 0.59, "r²SCAN": 0.52}, "absorbed_light_that_frees_the_carrier_eV": {"HSE06": 5.42, "DD-r²SCAN": 5.87, "HISS": 6.02}, "doubts_on_the_cross_section": "In HSE06 the capture releases over three times its relaxation energy, where one vibration gives far too little, and other routes usually take over.", "direct_multiphonon_cross_section_at_300_K_cm²": {"HSE06": "under 1e-24", "DD-r²SCAN": "under 1e-24", "HISS": "under 1e-24", "r²SCAN": "under 1e-24"}, "in_HSE06": {"coupling_eV_per_u½Å": 0.0071, "coupling_taken_at": "Ta_Hf(+1)", "Sommerfeld_factor_at_300_K": 1.0}}, "agreement_between_methods": {"the_level_lies": {"in the gap's upper half": "HSE06, DD-r²SCAN, HISS and r²SCAN"}, "the_lower_barrier_on_the_curves_is": {"the electron's": "HSE06, DD-r²SCAN, HISS and r²SCAN"}, "the_electron's_capture_is": {"inverted": "HSE06, DD-r²SCAN, HISS and r²SCAN"}, "the_hole's_capture_is": {"inverted": "HSE06, DD-r²SCAN, HISS and r²SCAN"}, "range_of_λ_among_the_hybrids_as_percent_of_its_mean": 10}, "atoms_in_HSE06": {"orbital_that_takes_the_carrier": "By Löwdin's projections at x = 0.5 and one k-point, which can make like atoms differ, it has 69% on Ta1 (mostly d), and 2% on the half of the atoms that is furthest from the defect.", "bonds_and_near_distances_that_change_most_Å_from_+1_to_0": ["Hf2–O3 2.318 → 2.219", "O3–Ta1 2.052 → 2.142", "O2–Ta1 1.964 → 2.043", "O5–Ta1 2.066 → 2.139", "O1–Ta1 1.938 → 2.011", "Hf1–O2 2.113 → 2.041"], "columns": "atom | place at x = 0, in Å from the defect's middle | move to x = 1, in Å | moments at x = 0 and 1, in μB | Bader charges likewise", "nearest_atoms": ["Ta1 | 0.00 0.00 0.00 | 0.02 0.00 -0.02 | 0.00 0.70 | 3.11 2.68", "O1 | -1.14 1.41 0.68 | -0.01 0.04 0.04 | 0.00 0.02 | -1.31 -1.34", "O2 | -1.62 -1.08 -0.26 | -0.04 -0.05 -0.03 | 0.00 0.03 | -1.32 -1.34", "O3 | 0.62 -1.43 1.34 | -0.02 -0.06 0.07 | 0.00 0.03 | -1.38 -1.40", "O4 | -0.71 0.61 -1.83 | 0.01 0.00 -0.03 | 0.00 0.01 | -1.33 -1.34", "O5 | 1.51 1.06 -0.92 | 0.07 0.03 -0.07 | 0.00 0.03 | -1.38 -1.40", "O6 | 1.11 0.99 1.60 | 0.02 0.02 0.02 | 0.00 0.02 | -1.39 -1.40", "O7 | 1.05 -1.52 -1.19 | 0.02 -0.03 -0.02 | 0.00 0.02 | -1.40 -1.40", "Hf1 | -2.88 -2.62 0.45 | 0.01 0.01 -0.01 | 0.00 0.01 | 2.78 2.77", "Hf2 | -0.44 -3.05 2.61 | 0.01 0.01 0.00 | 0.00 0.01 | 2.77 2.77"]}, "curves_in_HSE06": {"columns": "x | Q in u½Å | the cell's energy in eV above its own minimum, of Ta_Hf(+1) | of Ta_Hf(0). Brackets mark a point that the curve leaves out, as one charge's electrons are changing their state there or before it, and a dash one that wasn't obtained.", "points": ["-1.95 | -2.71 | 2.613 | –", "-1.45 | -2.01 | 1.410 | –", "-0.97 | -1.34 | 0.608 | (1.675)", "-0.48 | -0.66 | 0.145 | (1.146)", "0.00 | 0.00 | 0.000 | 0.564", "0.25 | 0.35 | 0.039 | 0.321", "0.50 | 0.69 | 0.154 | 0.143", "0.75 | 1.04 | 0.343 | 0.036", "1.00 | 1.39 | 0.605 | 0.000", "1.50 | 2.07 | 1.331 | 0.140", "2.02 | 2.80 | 2.403 | 0.599", "2.56 | 3.55 | 3.809 | 1.400", "3.13 | 4.34 | 5.619 | 2.601"]}, "host_crystal": {"primitive_cell_Å": ["5.1136 0.0000 -0.0068", "0.0000 5.1816 0.0000", "-0.8647 0.0000 5.2237"], "supercell_matrix": [[-1, 2, -1], [1, 2, 1], [2, -1, -1]], "nearest_image_Å": 12.4, "means_over_directions_in_r²SCAN": {"optical_permittivity": 4.55, "static_permittivity": 17.6, "mean_longitudinal_optical_phonon_meV": 83}, "masses_of_one_band_and_valley_in_HSE06": {"electron": {"density_of_states": 1.6, "harmonic_mean": 1.3}, "hole": {"density_of_states": 3.1, "harmonic_mean": 2.7}}}, "run_times": ["HSE06 relaxation and search for lower electronic states in our DFT code, 3 runs (144 atoms): 26 to 52 s each on one H200.", "HSE06 in our DFT code: both charges' relaxations, the points of both curves, and the searches for lower electronic states (144 atoms): 263 s on one H200.", "HSE06 relaxation of the perfect supercell, and band edges in the primitive cell, in our DFT code (144 atoms): 19 s on one H200.", "HSE06 electron–phonon couplings with the band edges in our DFT code (144 atoms): 168 s on one H200.", "DD-r²SCAN in our DFT code: both charges' relaxations, the points of both curves, and the searches for lower electronic states (144 atoms): 315 s on one H200.", "DD-r²SCAN relaxation of the perfect supercell, and band edges in the primitive cell, in our DFT code (144 atoms): 17 s on one H200.", "HISS in our DFT code: both charges' relaxations, the points of both curves, and the searches for lower electronic states (144 atoms): 369 s on one H200.", "HISS relaxation of the perfect supercell, and band edges in the primitive cell, in our DFT code (144 atoms): 49 s on one H200.", "r²SCAN in our DFT code: both charges' relaxations, the points of both curves, and the searches for lower electronic states (144 atoms): 831 s on 32 vCPUs (AMD EPYC).", "r²SCAN relaxation of the perfect supercell, and band edges in the primitive cell, in our DFT code (144 atoms): 20 s on 32 vCPUs (AMD EPYC)."]}